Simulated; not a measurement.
{"formula": "Cs5Au3H", "space_group": "I4/mcm", "property": "lattice thermal conductivity", "of": {"temperature_K": 300}, "method": {"name": "the phonons' Boltzmann equation by relaxation times, with three-phonon and isotope scattering but none by electrons, and wave-like tunnelling between branches, on forces from r²SCAN", "program": "The DFT code and phono3py 4.13, with our own scripts for the force constants", "known_error": "In our tests near 300 K, some in PBEsol, crystals that were too anharmonic for this method or had imaginary modes came out at 0.3 to 4 times the measured value."}, "notes": ["The crystal is taken as perfectly ordered, and any mixing of its elements on one kind of site, as in a solid solution, would usually lower the conductivity, and greatly if their masses differ widely.", "In r²SCAN the crystal has no gap, or one of under 0.1 eV. Heat that electrons carry, which is most of a good metal's, is left out, and so is their scattering of phonons. In our test, InAs, InSb and black phosphorus, whose calculated gaps are under 0.1 eV, came within 13% of their measured conductivities. Cu, TiC and θ-TaN came within 15% of the lattice's part in published calculations that have that scattering, but W was 4 times as high. Al was about 2 to 3.5 times as high as published even without it. TiN, HfN, TaC and NbC, which were checked for their high values, were 4 to 9 times as high as published lattice parts.", "Hydrogen's zero-point motion is large, and its effect on the force constants is left out. An element's sites are numbered in the order in which the structure lists them.", "The supercells' electrons are smeared by 0.2 eV, which weakens any anomaly that comes from the Fermi surface.", "Wavevectors q are in the reciprocal axes of the conventional cell.", "The values leave out spin–orbit coupling."], "caution": "Some of these results are doubtful; see the notes after them.", "values": {"conductivity_W_per_m_K": null}, "structure": {"cell": {"a": 9.193, "c": 17.755}, "sites": [["Cs", "4c", 0, 0, 0], ["Cs", "16l", 0.1728, 0.6728, 0.1457], ["Au", "4a", 0, 0, 0.25], ["Au", "8h", 0.3898, 0.8898, 0], ["H", "4b", 0, 0.5, 0.25]], "relaxed_in": "r²SCAN", "starting_structure": "a calculated one from the Alexandria database"}, "ground_state": {"method": "r²SCAN", "program": "dft", "energy_above_hull_meV_per_atom": 28, "magnetic_order": "none"}, "notes_on_the_results": {"notes": ["The conductivity isn't settled, since the fitted force constants give imaginary phonons, among them one of 1i cm⁻¹ at q = (0, 0, 1/3) (in the Brillouin zone of I4/mcm), moving the atoms mostly perpendicular to c, with 55% of its kinetic energy on Cs (45% on Cs2) and 45% on Au (32% on Au2 and 13% on Au1), which may be the fit's error or a real instability.", "With the imaginary modes simply left out, phono3py gives 0.19 W/(m K) at 300 K, as a mean over directions, with principal values from 0.16 to 0.20. That is by relaxation times and tunnelling, and without four-phonon scattering. It may be far off, and counts as no value. In our test in DFT, five real crystals with modes of up to 110i cm⁻¹ came out at 0.3 to 1.9 times their measured conductivities.", "In its harmonic spectrum, by frozen waves, a mode at Γ or on the zone's boundary is too soft, beside the calculation's noise, to be sure of its frequency or that it's real."]}, "run_times": {"this_property": ["Drawing of randomly displaced supercells: 1 s on 4 vCPUs (Intel Xeon).", "r²SCAN single point, 70 runs: from 29 s (54 atoms, 9 k-points) to 6.4 min (90 atoms, 2×2×2 k-mesh) on 16 vCPUs (Intel Xeon), summing to 2.1 h.", "phono3py, harmonic phonons, after a fit of force constants to given forces (18 atoms, 490 q-points): 53 s on 16 vCPUs (AMD EPYC).", "phono3py, phonon Boltzmann transport by relaxation times with three-phonon scattering, after a fit of force constants to given forces (18 atoms, 490 q-points): 3.6 min on 16 vCPUs (AMD EPYC).", "Together these used 35 vCPU-hours."]}}